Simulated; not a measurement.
{"formula": "Rh8Zn", "space_group": "I4/mmm", "property": "orbital make-up of the electronic states", "method": {"name": "r²SCAN, with Löwdin's projections of the states", "program": "our DFT code", "known_error": "In our tests on 61 crystals, our DFT code and VASP agreed within 0.05 eV on a centre and 1 point on a share nine times in ten, but another choice of orbitals often changes a share by 10 to 60% of itself, and typically moves a centre by 0.1 eV, or by 0.3 for an early metal's d and 0.7 for a metal's p."}, "notes": ["Our DFT code projects the states on free atoms' orbitals, made orthogonal by Löwdin's method, and our own script averages over energy, so counts and shares are approximate.", "A shell's centre is the mean energy of the middle 80% of its filled states, over all its element's atoms, and its marks are the means around their 10% and 90% points. Its count includes its share of the bonds, so a formally empty shell has one too.", "In our tests against measurement (in arXiv:1505.05245 and arXiv:2007.11150), r²SCAN put the d states of Zn and Cd 1.6 to 3.2 eV too high.", "Energies are from the Fermi level, and states are counted down to −12 eV, or −17 for Zn 3d. A shell may have gaps between its marks, so its centre is a mean and needn't be a level. Weight in a distant band can pull a mark far out, and the centre too.", "Densities of states are of both spins, and are converged to about 5%, except beside narrow peaks and in dips. Those at the Fermi level are averaged over about 0.1 eV, so beside a steep edge they take in its tail.", "The rest of the states lies in shells that aren't named, such as most elements' outer s, or in no orbital, as between the atoms. Most metals' empty p shells aren't projected on, so their neighbours' counts and shares take in part of that weight."], "caution": "The crystal's structure or ground state is in some doubt; see the notes after the results.", "structure": {"cell": {"a": 8.076, "c": 3.802}, "sites": [["Rh", "8h", 0.3324, 0.3324, 0], ["Rh", "8i", 0.334, 0, 0], ["Zn", "2a", 0, 0, 0]], "relaxed_in": "r²SCAN", "starting_structure": "a calculated one from the Open Quantum Materials Database"}, "values": {"filled_shells": {"Rh 4d": {"electrons_per_atom": 8.2, "centre_eV": -2.96, "lower_mark_eV": -5.3, "upper_mark_eV": -0.6}, "Zn 3d": {"electrons_per_atom": 10.0, "centre_eV": -7.16, "lower_mark_eV": -7.3, "upper_mark_eV": -6.2}}, "states_at_the_fermi_level_per_eV_per_atom": 1.25, "mean_states_per_eV_per_atom_in_ranges_from_the_fermi_level": {"−1.5 to 0 eV": 1.25, "−0.3 to 0 eV": 1.33, "0 to 0.3 eV": 1.25, "0 to 1.5 eV": 0.9}, "shares_at_the_fermi_level_percent": {"Rh 4d": 94, "the rest": 6}, "states_at_the_fermi_level_per_eV_per_atom_of_its_element": {"Rh 4d": 1.32, "Zn 3d": 0.036}}, "ground_state": {"method": "r²SCAN", "program": "our DFT code", "energy_above_hull_meV_per_atom": 58, "magnetic_order": "ferromagnetic"}, "notes_on_the_results": {"notes": ["Within 1.5 eV of the Fermi level the density of states, per eV and atom and averaged over about 0.1 eV, is highest (1.45) at +0.50 eV. Within 1.5 eV of the Fermi level it is lowest (0.27) at the upper end of that range.", "The remaining notes are on the crystal's structure and ground state.", "DFT often gives a metal weak moments that the real one lacks, so this one's may not be real.", "The ground state leaves out spin–orbit coupling, which is strong on Rh, and can change or remove the moments, and with them the order and any gap."]}, "run_times": {"this_property": ["Our DFT code, r²SCAN single point with density of states (9 atoms, 10×10×10 k-mesh, 19×19×19 k-mesh for the density of states, spin-polarised): 75 s on 16 vCPUs (AMD EPYC)."]}}